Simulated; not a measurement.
{"formula": "H", "space_group": "Pa-3", "property": "Bader charges", "method": {"name": "r²SCAN+rVV10, with Bader's analysis of the density", "program": "our DFT code", "known_error": "In our tests on over 100 crystals, our DFT code's and VASP's mean charges of an element differed by 0.01 e in the median, and by about 0.3 e at most, in perchlorates, where our DFT code's match a calculation with all the electrons."}, "notes": ["A Bader charge is not an oxidation state: in a salt it's usually smaller, and in an alloy it also counts how the atoms share the space.", "Our own script averages the atoms' charges, and gives any maximum of the density on a bond between two like atoms of a non-metal or metalloid to those atoms.", "The remaining notes are on the crystal's structure and ground state.", "In a crystal of molecules, the gap in r²SCAN+rVV10 was typically 35 to 45% narrower than by G₀W₀ in our tests."], "values": {"mean_charges_e": {"H": 0.0}, "mean_basin_volumes_Å3": {"H": 11.0}}, "structure": {"cell": {"a": 4.563}, "sites": [["H", "8c", 0.047, 0.047, 0.047]], "relaxed_in": "r²SCAN+rVV10", "starting_structure": "a calculated one from the Materials Cloud three-dimensional crystals database, as copied in the data set Massive Atomic Diversity"}, "ground_state": {"method": "r²SCAN+rVV10", "program": "our DFT code", "energy_above_hull_meV_per_atom": 0, "magnetic_order": "none"}, "notes_on_the_results": {"notes": ["The basins leave out 7% of the cell, where the density is under 0.001 electrons per bohr³."]}, "run_times": {"this_property": ["Our DFT code, r²SCAN+rVV10 single point with Bader charges (8 atoms, 432 k-points): 5 s on 4 vCPUs (AMD EPYC)."]}}